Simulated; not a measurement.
{"series": "2 H, at the vacancy that O222 leaves in a stack of amorphous HfO₂ on amorphous SiO₂, and in stacks of the same bonding, by the share of Zr among Hf and Zr", "what_changes": "the share of Zr among Hf and Zr", "about": "These values are gathered from the members' own records, and the series may have further members that aren't given here. A pair of members is compared in the methods that have both. The methods disagree on it if two put it in opposite orders, each by more than any stated margin, and it's otherwise too close to tell if one is within that margin. Signs are counted likewise. A percentage is null where the mean size is within the margin. Agreement between methods doesn't show that they're right.", "quantities": [{"quantity": "the binding energy against the free atoms or radicals, in eV, with the Fermi level at mid-gap in the material that each member names", "methods_and_checks": [{"for": ["0%: a vacancy of O, with amorphous HfO₂"], "about": "Plane-wave PAW DFT, with waves that fade out about a cutoff of 510 eV and end at 561, the one k-point (¼, ¼, ¼) and 0.01 eV of Gaussian smearing. The meta-GGA r²SCAN and the screened hybrid HSE06 each relaxed all the atoms, at a fixed lattice. The learned potential PET-MAD proposed the forms. Each defect is in its lowest held charge, and a group such as OH is whole unless a note says otherwise. A layer's band edges are calculated apart, in the same functional on a k-mesh, and lined up by the potential at its inner atoms. They are the bulk material's, and lack a thin layer's confinement, though a monolayer's are those of the lone sheet. A crystal's have r²SCAN's shift from spin–orbit coupling, which nothing else has, and a glass's lie in the tails of its bands. Against 10 measured activation energies of H₂'s reaction with dangling bonds and of the H's loss, with zero-point terms, HSE06 was 0.35 eV off on average (16% of their size). That missed our marks, but beat predicting no change between like cases. The others' mean misses were: HISS 0.36 eV (17%), r²SCAN 0.39 eV (18%). At the Si and Ge of a channel, its barriers counted from H₂ in the gas were on average 0.33 eV too low (21%), and its energies to free an H atom 0.48 eV too high (18%). Some of the measured barriers count from H₂ dissolved in the oxide, which could move that first error by 0.1 eV (6%) either way. Those are all in Si, SiGe, SiC or SiO₂, and no other material's, passivant's or step's energy was checked. r²SCAN's anharmonic X–H stretches were on average 2.6% from 12 measured ones, some of them on free surfaces. That failed our check, as it did no better between like cases than predicting no change. Against 10 measured levels of dangling bonds at Si and SiC under SiO₂, HSE06 was 0.58 eV off on average (28% of the gap). That failed our check, as it did no better between like cases than predicting no change. On Si its +1/0 levels were on average 0.31 eV too low (28%), and its 0/−1 levels 0.13 eV too high (12%). On SiC those of a C adatom over a second-layer C, which may not be the measured centre, were 2.01 eV too high (62%). Against 46 measured levels of main-group defects in bulk crystals, placed in the middle of such stacks' channels, HSE06 gave a value for 43, and was 0.13 eV off on average (7% of the gap). That missed our marks, but beat predicting no change between like cases. Against 24 measured levels of transition metals placed likewise, HSE06 was 0.18 eV off on average (13% of the gap). That passed our check. Against 9 measured levels in insulators, which are less surely assigned, HSE06 gave a value for 7, and was 0.54 eV off on average (8% of the insulator's calculated gap), mostly too low. That missed our marks, but beat predicting no change between like cases. Against 36 measured valence offsets at insulators, HSE06 was 0.73 eV off on average (36% of their size), mostly too low. That missed our marks, but beat predicting no change between like cases. HSE06's isotropic hyperfine couplings were a median of 22% from 9 measured ones. That missed our marks, but beat predicting no change between like cases. For amorphous HfO₂ on amorphous SiO₂, the HSE06 barrier for holes from amorphous HfO₂ into amorphous SiO₂, as a mean over its interfaces, is 0.37 eV (36%) under the median of 2 laboratories' measurements."}, {"for": ["50%: a vacancy of O, with amorphous Hf₀.₅Zr₀.₅O₂", "100%: a vacancy of O, with amorphous ZrO₂"], "about": "Plane-wave PAW DFT, with waves that fade out about a cutoff of 510 eV and end at 561, the one k-point (¼, ¼, ¼) and 0.01 eV of Gaussian smearing. The meta-GGA r²SCAN and the screened hybrid HSE06 each relaxed all the atoms, at a fixed lattice. The learned potential PET-MAD proposed the forms. Each defect is in its lowest held charge, and a group such as OH is whole unless a note says otherwise. A layer's band edges are calculated apart, in the same functional on a k-mesh, and lined up by the potential at its inner atoms. They are the bulk material's, and lack a thin layer's confinement, though a monolayer's are those of the lone sheet. A crystal's have r²SCAN's shift from spin–orbit coupling, which nothing else has, and a glass's lie in the tails of its bands. Against 10 measured activation energies of H₂'s reaction with dangling bonds and of the H's loss, with zero-point terms, HSE06 was 0.35 eV off on average (16% of their size). That missed our marks, but beat predicting no change between like cases. The others' mean misses were: HISS 0.36 eV (17%), r²SCAN 0.39 eV (18%). At the Si and Ge of a channel, its barriers counted from H₂ in the gas were on average 0.33 eV too low (21%), and its energies to free an H atom 0.48 eV too high (18%). Some of the measured barriers count from H₂ dissolved in the oxide, which could move that first error by 0.1 eV (6%) either way. Those are all in Si, SiGe, SiC or SiO₂, and no other material's, passivant's or step's energy was checked. r²SCAN's anharmonic X–H stretches were on average 2.6% from 12 measured ones, some of them on free surfaces. That failed our check, as it did no better between like cases than predicting no change. Against 10 measured levels of dangling bonds at Si and SiC under SiO₂, HSE06 was 0.58 eV off on average (28% of the gap). That failed our check, as it did no better between like cases than predicting no change. On Si its +1/0 levels were on average 0.31 eV too low (28%), and its 0/−1 levels 0.13 eV too high (12%). On SiC those of a C adatom over a second-layer C, which may not be the measured centre, were 2.01 eV too high (62%). Against 46 measured levels of main-group defects in bulk crystals, placed in the middle of such stacks' channels, HSE06 gave a value for 43, and was 0.13 eV off on average (7% of the gap). That missed our marks, but beat predicting no change between like cases. Against 24 measured levels of transition metals placed likewise, HSE06 was 0.18 eV off on average (13% of the gap). That passed our check. Against 9 measured levels in insulators, which are less surely assigned, HSE06 gave a value for 7, and was 0.54 eV off on average (8% of the insulator's calculated gap), mostly too low. That missed our marks, but beat predicting no change between like cases. Against 36 measured valence offsets at insulators, HSE06 was 0.73 eV off on average (36% of their size), mostly too low. That missed our marks, but beat predicting no change between like cases. HSE06's isotropic hyperfine couplings were a median of 22% from 9 measured ones. That missed our marks, but beat predicting no change between like cases."}], "members": [{"member": "0%: a vacancy of O, with amorphous HfO₂", "note": "At mid-gap HSE06 has the charge +2 when bare, and +4 with the passivant. In HSE06's charge +4 the passivant has left the vacancy's neighbours, and bonds only to O50 and O72. That charge's energies and levels are those of the open vacancy with the passivant beside it. In HSE06's charge +3 the passivant has left the vacancy's neighbours, and bonds only to O215 and O50. That charge's energies and levels are those of the open vacancy with the passivant beside it. Bare: In r²SCAN charge +2 lies 0.79 eV lower, by its relaxation alone, once the defect has moved to a site nearby, which isn't counted here. With the passivant: In r²SCAN charge +1 lies 0.33 eV lower, by its relaxation alone, once the defect has moved to a site nearby, which isn't counted here.", "HSE06": 5.0, "HISS": 5.29, "r²SCAN": 5.14}, {"member": "50%: a vacancy of O, with amorphous Hf₀.₅Zr₀.₅O₂", "note": "At mid-gap HSE06 has the charge +2 when bare, and +2 with the passivant. In HSE06's charge +4 the passivant has left the vacancy's neighbours, and bonds only to O50 and O72. That charge's energies and levels are those of the open vacancy with the passivant beside it. In HSE06's charge +3 the passivant has left the vacancy's neighbours, and bonds only to O50 and O72. That charge's energies and levels are those of the open vacancy with the passivant beside it. Bare: In r²SCAN charge +2 lies 0.85 eV lower, by its relaxation alone, once the defect has moved to a site nearby, which isn't counted here. With the passivant: In r²SCAN charge +4 lies 0.89 eV lower, by its relaxation alone, once the defect has moved to a site nearby, which isn't counted here.", "HSE06": 4.88, "HISS": 5.08, "r²SCAN": 5.16}, {"member": "100%: a vacancy of O, with amorphous ZrO₂", "note": "At mid-gap HSE06 has the charge +2 when bare, and +4 with the passivant. In HSE06's charge +4 the passivant has left the vacancy's neighbours, and bonds only to O72 and O80. The vacancy has itself moved or spread, so that charge's energies and levels include a rearrangement, which the bare defect's may lack. In HSE06's charge +3 the passivant has left the vacancy's neighbours, and bonds only to O215 and O50. That charge's energies and levels are those of the open vacancy with the passivant beside it. Bare: In HSE06's charge +2 every held start rebonded, so that the defect left the site at which it was made, or spread into the glass. A level to a charge that stayed includes that rearrangement, which needn't be undone when the carrier returns. With the passivant: In HSE06's charge +4 every held start rebonded, so that the defect left the site at which it was made, or spread into the glass. A level to a charge that stayed includes that rearrangement, which needn't be undone when the carrier returns. With the passivant: In r²SCAN charge +4 lies 0.45 eV lower, by its relaxation alone, once the defect has moved to a site nearby, which isn't counted here. With the passivant: In charge +4 and +2 the atoms ended in different forms in HSE06 and r²SCAN, so part of their difference is one of structure.", "HSE06": 4.94, "HISS": 5.25, "r²SCAN": 4.32}], "agreement": {"margin": 0.05, "all methods": {"on_each_member's_sign": {"agree": 3, "disagree": 0}, "on_each_pair's_order": {"agree": 0, "disagree": 1, "too_close_to_tell": 2}}, "HISS against HSE06": {"on_each_member's_sign": {"agree": 3, "disagree": 0}, "on_each_pair's_order": {"agree": 2, "disagree": 0, "too_close_to_tell": 1}, "mean_difference": 0.267, "mean_absolute_difference_as_percent_of_the_mean_size": 5.4, "mean_absolute_difference_in_changes_between_members_as_percent_of_their_mean_size": 91.7}, "r²SCAN against HSE06": {"on_each_member's_sign": {"agree": 3, "disagree": 0}, "on_each_pair's_order": {"agree": 1, "disagree": 1, "too_close_to_tell": 1}, "mean_difference": -0.0667, "mean_absolute_difference_as_percent_of_the_mean_size": 7.0, "mean_absolute_difference_in_changes_between_members_as_percent_of_their_mean_size": 750.0}}}, {"quantity": "the energy that passivation takes up, in eV, with atoms exchanged with their elements and the Fermi level at mid-gap in the material that each member names", "methods_and_checks": [{"for": ["0%: a vacancy of O, with amorphous HfO₂"], "about": "Plane-wave PAW DFT, with waves that fade out about a cutoff of 510 eV and end at 561, the one k-point (¼, ¼, ¼) and 0.01 eV of Gaussian smearing. The meta-GGA r²SCAN and the screened hybrid HSE06 each relaxed all the atoms, at a fixed lattice. The learned potential PET-MAD proposed the forms. Each defect is in its lowest held charge, and a group such as OH is whole unless a note says otherwise. A layer's band edges are calculated apart, in the same functional on a k-mesh, and lined up by the potential at its inner atoms. They are the bulk material's, and lack a thin layer's confinement, though a monolayer's are those of the lone sheet. A crystal's have r²SCAN's shift from spin–orbit coupling, which nothing else has, and a glass's lie in the tails of its bands. Against 10 measured activation energies of H₂'s reaction with dangling bonds and of the H's loss, with zero-point terms, HSE06 was 0.35 eV off on average (16% of their size). That missed our marks, but beat predicting no change between like cases. The others' mean misses were: HISS 0.36 eV (17%), r²SCAN 0.39 eV (18%). At the Si and Ge of a channel, its barriers counted from H₂ in the gas were on average 0.33 eV too low (21%), and its energies to free an H atom 0.48 eV too high (18%). Some of the measured barriers count from H₂ dissolved in the oxide, which could move that first error by 0.1 eV (6%) either way. Those are all in Si, SiGe, SiC or SiO₂, and no other material's, passivant's or step's energy was checked. r²SCAN's anharmonic X–H stretches were on average 2.6% from 12 measured ones, some of them on free surfaces. That failed our check, as it did no better between like cases than predicting no change. Against 10 measured levels of dangling bonds at Si and SiC under SiO₂, HSE06 was 0.58 eV off on average (28% of the gap). That failed our check, as it did no better between like cases than predicting no change. On Si its +1/0 levels were on average 0.31 eV too low (28%), and its 0/−1 levels 0.13 eV too high (12%). On SiC those of a C adatom over a second-layer C, which may not be the measured centre, were 2.01 eV too high (62%). Against 46 measured levels of main-group defects in bulk crystals, placed in the middle of such stacks' channels, HSE06 gave a value for 43, and was 0.13 eV off on average (7% of the gap). That missed our marks, but beat predicting no change between like cases. Against 24 measured levels of transition metals placed likewise, HSE06 was 0.18 eV off on average (13% of the gap). That passed our check. Against 9 measured levels in insulators, which are less surely assigned, HSE06 gave a value for 7, and was 0.54 eV off on average (8% of the insulator's calculated gap), mostly too low. That missed our marks, but beat predicting no change between like cases. Against 36 measured valence offsets at insulators, HSE06 was 0.73 eV off on average (36% of their size), mostly too low. That missed our marks, but beat predicting no change between like cases. HSE06's isotropic hyperfine couplings were a median of 22% from 9 measured ones. That missed our marks, but beat predicting no change between like cases. For amorphous HfO₂ on amorphous SiO₂, the HSE06 barrier for holes from amorphous HfO₂ into amorphous SiO₂, as a mean over its interfaces, is 0.37 eV (36%) under the median of 2 laboratories' measurements."}, {"for": ["50%: a vacancy of O, with amorphous Hf₀.₅Zr₀.₅O₂", "100%: a vacancy of O, with amorphous ZrO₂"], "about": "Plane-wave PAW DFT, with waves that fade out about a cutoff of 510 eV and end at 561, the one k-point (¼, ¼, ¼) and 0.01 eV of Gaussian smearing. The meta-GGA r²SCAN and the screened hybrid HSE06 each relaxed all the atoms, at a fixed lattice. The learned potential PET-MAD proposed the forms. Each defect is in its lowest held charge, and a group such as OH is whole unless a note says otherwise. A layer's band edges are calculated apart, in the same functional on a k-mesh, and lined up by the potential at its inner atoms. They are the bulk material's, and lack a thin layer's confinement, though a monolayer's are those of the lone sheet. A crystal's have r²SCAN's shift from spin–orbit coupling, which nothing else has, and a glass's lie in the tails of its bands. Against 10 measured activation energies of H₂'s reaction with dangling bonds and of the H's loss, with zero-point terms, HSE06 was 0.35 eV off on average (16% of their size). That missed our marks, but beat predicting no change between like cases. The others' mean misses were: HISS 0.36 eV (17%), r²SCAN 0.39 eV (18%). At the Si and Ge of a channel, its barriers counted from H₂ in the gas were on average 0.33 eV too low (21%), and its energies to free an H atom 0.48 eV too high (18%). Some of the measured barriers count from H₂ dissolved in the oxide, which could move that first error by 0.1 eV (6%) either way. Those are all in Si, SiGe, SiC or SiO₂, and no other material's, passivant's or step's energy was checked. r²SCAN's anharmonic X–H stretches were on average 2.6% from 12 measured ones, some of them on free surfaces. That failed our check, as it did no better between like cases than predicting no change. Against 10 measured levels of dangling bonds at Si and SiC under SiO₂, HSE06 was 0.58 eV off on average (28% of the gap). That failed our check, as it did no better between like cases than predicting no change. On Si its +1/0 levels were on average 0.31 eV too low (28%), and its 0/−1 levels 0.13 eV too high (12%). On SiC those of a C adatom over a second-layer C, which may not be the measured centre, were 2.01 eV too high (62%). Against 46 measured levels of main-group defects in bulk crystals, placed in the middle of such stacks' channels, HSE06 gave a value for 43, and was 0.13 eV off on average (7% of the gap). That missed our marks, but beat predicting no change between like cases. Against 24 measured levels of transition metals placed likewise, HSE06 was 0.18 eV off on average (13% of the gap). That passed our check. Against 9 measured levels in insulators, which are less surely assigned, HSE06 gave a value for 7, and was 0.54 eV off on average (8% of the insulator's calculated gap), mostly too low. That missed our marks, but beat predicting no change between like cases. Against 36 measured valence offsets at insulators, HSE06 was 0.73 eV off on average (36% of their size), mostly too low. That missed our marks, but beat predicting no change between like cases. HSE06's isotropic hyperfine couplings were a median of 22% from 9 measured ones. That missed our marks, but beat predicting no change between like cases."}], "members": [{"member": "0%: a vacancy of O, with amorphous HfO₂", "note": "At mid-gap HSE06 has the charge +2 when bare, and +4 with the passivant. In HSE06's charge +4 the passivant has left the vacancy's neighbours, and bonds only to O50 and O72. That charge's energies and levels are those of the open vacancy with the passivant beside it. In HSE06's charge +3 the passivant has left the vacancy's neighbours, and bonds only to O215 and O50. That charge's energies and levels are those of the open vacancy with the passivant beside it. Bare: In r²SCAN charge +2 lies 0.79 eV lower, by its relaxation alone, once the defect has moved to a site nearby, which isn't counted here. With the passivant: In r²SCAN charge +1 lies 0.33 eV lower, by its relaxation alone, once the defect has moved to a site nearby, which isn't counted here.", "HISS": -0.76}, {"member": "50%: a vacancy of O, with amorphous Hf₀.₅Zr₀.₅O₂", "note": "At mid-gap HSE06 has the charge +2 when bare, and +2 with the passivant. In HSE06's charge +4 the passivant has left the vacancy's neighbours, and bonds only to O50 and O72. That charge's energies and levels are those of the open vacancy with the passivant beside it. In HSE06's charge +3 the passivant has left the vacancy's neighbours, and bonds only to O50 and O72. That charge's energies and levels are those of the open vacancy with the passivant beside it. Bare: In r²SCAN charge +2 lies 0.85 eV lower, by its relaxation alone, once the defect has moved to a site nearby, which isn't counted here. With the passivant: In r²SCAN charge +4 lies 0.89 eV lower, by its relaxation alone, once the defect has moved to a site nearby, which isn't counted here.", "HISS": -0.56, "r²SCAN": -0.5}, {"member": "100%: a vacancy of O, with amorphous ZrO₂", "note": "At mid-gap HSE06 has the charge +2 when bare, and +4 with the passivant. In HSE06's charge +4 the passivant has left the vacancy's neighbours, and bonds only to O72 and O80. The vacancy has itself moved or spread, so that charge's energies and levels include a rearrangement, which the bare defect's may lack. In HSE06's charge +3 the passivant has left the vacancy's neighbours, and bonds only to O215 and O50. That charge's energies and levels are those of the open vacancy with the passivant beside it. Bare: In HSE06's charge +2 every held start rebonded, so that the defect left the site at which it was made, or spread into the glass. A level to a charge that stayed includes that rearrangement, which needn't be undone when the carrier returns. With the passivant: In HSE06's charge +4 every held start rebonded, so that the defect left the site at which it was made, or spread into the glass. A level to a charge that stayed includes that rearrangement, which needn't be undone when the carrier returns. With the passivant: In r²SCAN charge +4 lies 0.45 eV lower, by its relaxation alone, once the defect has moved to a site nearby, which isn't counted here. With the passivant: In charge +4 and +2 the atoms ended in different forms in HSE06 and r²SCAN, so part of their difference is one of structure."}]}, {"quantity": "the level +4/+3 with the passivant, in eV over the valence edge of the material that each member names", "methods_and_checks": [{"for": ["0%: a vacancy of O, with amorphous HfO₂"], "about": "Plane-wave PAW DFT, with waves that fade out about a cutoff of 510 eV and end at 561, the one k-point (¼, ¼, ¼) and 0.01 eV of Gaussian smearing. The meta-GGA r²SCAN and the screened hybrid HSE06 each relaxed all the atoms, at a fixed lattice. The learned potential PET-MAD proposed the forms. Each defect is in its lowest held charge, and a group such as OH is whole unless a note says otherwise. A layer's band edges are calculated apart, in the same functional on a k-mesh, and lined up by the potential at its inner atoms. They are the bulk material's, and lack a thin layer's confinement, though a monolayer's are those of the lone sheet. A crystal's have r²SCAN's shift from spin–orbit coupling, which nothing else has, and a glass's lie in the tails of its bands. Against 10 measured activation energies of H₂'s reaction with dangling bonds and of the H's loss, with zero-point terms, HSE06 was 0.35 eV off on average (16% of their size). That missed our marks, but beat predicting no change between like cases. The others' mean misses were: HISS 0.36 eV (17%), r²SCAN 0.39 eV (18%). At the Si and Ge of a channel, its barriers counted from H₂ in the gas were on average 0.33 eV too low (21%), and its energies to free an H atom 0.48 eV too high (18%). Some of the measured barriers count from H₂ dissolved in the oxide, which could move that first error by 0.1 eV (6%) either way. Those are all in Si, SiGe, SiC or SiO₂, and no other material's, passivant's or step's energy was checked. r²SCAN's anharmonic X–H stretches were on average 2.6% from 12 measured ones, some of them on free surfaces. That failed our check, as it did no better between like cases than predicting no change. Against 10 measured levels of dangling bonds at Si and SiC under SiO₂, HSE06 was 0.58 eV off on average (28% of the gap). That failed our check, as it did no better between like cases than predicting no change. On Si its +1/0 levels were on average 0.31 eV too low (28%), and its 0/−1 levels 0.13 eV too high (12%). On SiC those of a C adatom over a second-layer C, which may not be the measured centre, were 2.01 eV too high (62%). Against 46 measured levels of main-group defects in bulk crystals, placed in the middle of such stacks' channels, HSE06 gave a value for 43, and was 0.13 eV off on average (7% of the gap). That missed our marks, but beat predicting no change between like cases. Against 24 measured levels of transition metals placed likewise, HSE06 was 0.18 eV off on average (13% of the gap). That passed our check. Against 9 measured levels in insulators, which are less surely assigned, HSE06 gave a value for 7, and was 0.54 eV off on average (8% of the insulator's calculated gap), mostly too low. That missed our marks, but beat predicting no change between like cases. Against 36 measured valence offsets at insulators, HSE06 was 0.73 eV off on average (36% of their size), mostly too low. That missed our marks, but beat predicting no change between like cases. HSE06's isotropic hyperfine couplings were a median of 22% from 9 measured ones. That missed our marks, but beat predicting no change between like cases. For amorphous HfO₂ on amorphous SiO₂, the HSE06 barrier for holes from amorphous HfO₂ into amorphous SiO₂, as a mean over its interfaces, is 0.37 eV (36%) under the median of 2 laboratories' measurements."}, {"for": ["50%: a vacancy of O, with amorphous Hf₀.₅Zr₀.₅O₂", "100%: a vacancy of O, with amorphous ZrO₂"], "about": "Plane-wave PAW DFT, with waves that fade out about a cutoff of 510 eV and end at 561, the one k-point (¼, ¼, ¼) and 0.01 eV of Gaussian smearing. The meta-GGA r²SCAN and the screened hybrid HSE06 each relaxed all the atoms, at a fixed lattice. The learned potential PET-MAD proposed the forms. Each defect is in its lowest held charge, and a group such as OH is whole unless a note says otherwise. A layer's band edges are calculated apart, in the same functional on a k-mesh, and lined up by the potential at its inner atoms. They are the bulk material's, and lack a thin layer's confinement, though a monolayer's are those of the lone sheet. A crystal's have r²SCAN's shift from spin–orbit coupling, which nothing else has, and a glass's lie in the tails of its bands. Against 10 measured activation energies of H₂'s reaction with dangling bonds and of the H's loss, with zero-point terms, HSE06 was 0.35 eV off on average (16% of their size). That missed our marks, but beat predicting no change between like cases. The others' mean misses were: HISS 0.36 eV (17%), r²SCAN 0.39 eV (18%). At the Si and Ge of a channel, its barriers counted from H₂ in the gas were on average 0.33 eV too low (21%), and its energies to free an H atom 0.48 eV too high (18%). Some of the measured barriers count from H₂ dissolved in the oxide, which could move that first error by 0.1 eV (6%) either way. Those are all in Si, SiGe, SiC or SiO₂, and no other material's, passivant's or step's energy was checked. r²SCAN's anharmonic X–H stretches were on average 2.6% from 12 measured ones, some of them on free surfaces. That failed our check, as it did no better between like cases than predicting no change. Against 10 measured levels of dangling bonds at Si and SiC under SiO₂, HSE06 was 0.58 eV off on average (28% of the gap). That failed our check, as it did no better between like cases than predicting no change. On Si its +1/0 levels were on average 0.31 eV too low (28%), and its 0/−1 levels 0.13 eV too high (12%). On SiC those of a C adatom over a second-layer C, which may not be the measured centre, were 2.01 eV too high (62%). Against 46 measured levels of main-group defects in bulk crystals, placed in the middle of such stacks' channels, HSE06 gave a value for 43, and was 0.13 eV off on average (7% of the gap). That missed our marks, but beat predicting no change between like cases. Against 24 measured levels of transition metals placed likewise, HSE06 was 0.18 eV off on average (13% of the gap). That passed our check. Against 9 measured levels in insulators, which are less surely assigned, HSE06 gave a value for 7, and was 0.54 eV off on average (8% of the insulator's calculated gap), mostly too low. That missed our marks, but beat predicting no change between like cases. Against 36 measured valence offsets at insulators, HSE06 was 0.73 eV off on average (36% of their size), mostly too low. That missed our marks, but beat predicting no change between like cases. HSE06's isotropic hyperfine couplings were a median of 22% from 9 measured ones. That missed our marks, but beat predicting no change between like cases."}], "members": [{"member": "0%: a vacancy of O, with amorphous HfO₂", "note": "In HSE06 these two charges are never the lowest together. In HSE06's charge +4 the passivant has left the vacancy's neighbours, and bonds only to O50 and O72. That charge's energies and levels are those of the open vacancy with the passivant beside it. In HSE06's charge +3 the passivant has left the vacancy's neighbours, and bonds only to O215 and O50. That charge's energies and levels are those of the open vacancy with the passivant beside it. Bare: In r²SCAN charge +2 lies 0.79 eV lower, by its relaxation alone, once the defect has moved to a site nearby, which isn't counted here. With the passivant: In r²SCAN charge +1 lies 0.33 eV lower, by its relaxation alone, once the defect has moved to a site nearby, which isn't counted here.", "HSE06": 4.12, "HISS": 4.63, "TASK": 3.84, "r²SCAN": 3.33}, {"member": "50%: a vacancy of O, with amorphous Hf₀.₅Zr₀.₅O₂", "note": "In HSE06 these two charges are never the lowest together. In HSE06's charge +4 the passivant has left the vacancy's neighbours, and bonds only to O50 and O72. That charge's energies and levels are those of the open vacancy with the passivant beside it. In HSE06's charge +3 the passivant has left the vacancy's neighbours, and bonds only to O50 and O72. That charge's energies and levels are those of the open vacancy with the passivant beside it. Bare: In r²SCAN charge +2 lies 0.85 eV lower, by its relaxation alone, once the defect has moved to a site nearby, which isn't counted here. With the passivant: In r²SCAN charge +4 lies 0.89 eV lower, by its relaxation alone, once the defect has moved to a site nearby, which isn't counted here.", "HSE06": 4.24, "HISS": 4.9, "TASK": 3.88, "r²SCAN": 3.47}, {"member": "100%: a vacancy of O, with amorphous ZrO₂", "note": "In HSE06 these two charges are never the lowest together. In HSE06's charge +4 the passivant has left the vacancy's neighbours, and bonds only to O72 and O80. The vacancy has itself moved or spread, so that charge's energies and levels include a rearrangement, which the bare defect's may lack. In HSE06's charge +3 the passivant has left the vacancy's neighbours, and bonds only to O215 and O50. That charge's energies and levels are those of the open vacancy with the passivant beside it. Bare: In HSE06's charge +2 every held start rebonded, so that the defect left the site at which it was made, or spread into the glass. A level to a charge that stayed includes that rearrangement, which needn't be undone when the carrier returns. With the passivant: In HSE06's charge +4 every held start rebonded, so that the defect left the site at which it was made, or spread into the glass. A level to a charge that stayed includes that rearrangement, which needn't be undone when the carrier returns. With the passivant: In r²SCAN charge +4 lies 0.45 eV lower, by its relaxation alone, once the defect has moved to a site nearby, which isn't counted here. With the passivant: In charge +4 and +2 the atoms ended in different forms in HSE06 and r²SCAN, so part of their difference is one of structure.", "HSE06": 4.09, "HISS": 4.67, "TASK": 3.45, "r²SCAN": 2.97}], "agreement": {"margin": 0.05, "HISS against HSE06": {"on_each_member's_sign": {"agree": 3, "disagree": 0}, "on_each_pair's_order": {"agree": 2, "disagree": 0, "too_close_to_tell": 1}, "mean_difference": 0.583, "mean_absolute_difference_as_percent_of_the_mean_size": 14.1, "mean_absolute_difference_in_changes_between_members_as_percent_of_their_mean_size": 100.0}, "TASK against HSE06": {"on_each_member's_sign": {"agree": 3, "disagree": 0}, "on_each_pair's_order": {"agree": 1, "disagree": 0, "too_close_to_tell": 2}, "mean_difference": -0.427, "mean_absolute_difference_as_percent_of_the_mean_size": 10.3, "mean_absolute_difference_in_changes_between_members_as_percent_of_their_mean_size": 240.0}, "r²SCAN against HSE06": {"on_each_member's_sign": {"agree": 3, "disagree": 0}, "on_each_pair's_order": {"agree": 2, "disagree": 0, "too_close_to_tell": 1}, "mean_difference": -0.893, "mean_absolute_difference_as_percent_of_the_mean_size": 21.5, "mean_absolute_difference_in_changes_between_members_as_percent_of_their_mean_size": 233.3}}}, {"quantity": "the level +4/+2 with the passivant, in eV over the valence edge of the material that each member names", "methods_and_checks": [{"for": ["0%: a vacancy of O, with amorphous HfO₂"], "about": "Plane-wave PAW DFT, with waves that fade out about a cutoff of 510 eV and end at 561, the one k-point (¼, ¼, ¼) and 0.01 eV of Gaussian smearing. The meta-GGA r²SCAN and the screened hybrid HSE06 each relaxed all the atoms, at a fixed lattice. The learned potential PET-MAD proposed the forms. Each defect is in its lowest held charge, and a group such as OH is whole unless a note says otherwise. A layer's band edges are calculated apart, in the same functional on a k-mesh, and lined up by the potential at its inner atoms. They are the bulk material's, and lack a thin layer's confinement, though a monolayer's are those of the lone sheet. A crystal's have r²SCAN's shift from spin–orbit coupling, which nothing else has, and a glass's lie in the tails of its bands. Against 10 measured activation energies of H₂'s reaction with dangling bonds and of the H's loss, with zero-point terms, HSE06 was 0.35 eV off on average (16% of their size). That missed our marks, but beat predicting no change between like cases. The others' mean misses were: HISS 0.36 eV (17%), r²SCAN 0.39 eV (18%). At the Si and Ge of a channel, its barriers counted from H₂ in the gas were on average 0.33 eV too low (21%), and its energies to free an H atom 0.48 eV too high (18%). Some of the measured barriers count from H₂ dissolved in the oxide, which could move that first error by 0.1 eV (6%) either way. Those are all in Si, SiGe, SiC or SiO₂, and no other material's, passivant's or step's energy was checked. r²SCAN's anharmonic X–H stretches were on average 2.6% from 12 measured ones, some of them on free surfaces. That failed our check, as it did no better between like cases than predicting no change. Against 10 measured levels of dangling bonds at Si and SiC under SiO₂, HSE06 was 0.58 eV off on average (28% of the gap). That failed our check, as it did no better between like cases than predicting no change. On Si its +1/0 levels were on average 0.31 eV too low (28%), and its 0/−1 levels 0.13 eV too high (12%). On SiC those of a C adatom over a second-layer C, which may not be the measured centre, were 2.01 eV too high (62%). Against 46 measured levels of main-group defects in bulk crystals, placed in the middle of such stacks' channels, HSE06 gave a value for 43, and was 0.13 eV off on average (7% of the gap). That missed our marks, but beat predicting no change between like cases. Against 24 measured levels of transition metals placed likewise, HSE06 was 0.18 eV off on average (13% of the gap). That passed our check. Against 9 measured levels in insulators, which are less surely assigned, HSE06 gave a value for 7, and was 0.54 eV off on average (8% of the insulator's calculated gap), mostly too low. That missed our marks, but beat predicting no change between like cases. Against 36 measured valence offsets at insulators, HSE06 was 0.73 eV off on average (36% of their size), mostly too low. That missed our marks, but beat predicting no change between like cases. HSE06's isotropic hyperfine couplings were a median of 22% from 9 measured ones. That missed our marks, but beat predicting no change between like cases. For amorphous HfO₂ on amorphous SiO₂, the HSE06 barrier for holes from amorphous HfO₂ into amorphous SiO₂, as a mean over its interfaces, is 0.37 eV (36%) under the median of 2 laboratories' measurements."}, {"for": ["50%: a vacancy of O, with amorphous Hf₀.₅Zr₀.₅O₂", "100%: a vacancy of O, with amorphous ZrO₂"], "about": "Plane-wave PAW DFT, with waves that fade out about a cutoff of 510 eV and end at 561, the one k-point (¼, ¼, ¼) and 0.01 eV of Gaussian smearing. The meta-GGA r²SCAN and the screened hybrid HSE06 each relaxed all the atoms, at a fixed lattice. The learned potential PET-MAD proposed the forms. Each defect is in its lowest held charge, and a group such as OH is whole unless a note says otherwise. A layer's band edges are calculated apart, in the same functional on a k-mesh, and lined up by the potential at its inner atoms. They are the bulk material's, and lack a thin layer's confinement, though a monolayer's are those of the lone sheet. A crystal's have r²SCAN's shift from spin–orbit coupling, which nothing else has, and a glass's lie in the tails of its bands. Against 10 measured activation energies of H₂'s reaction with dangling bonds and of the H's loss, with zero-point terms, HSE06 was 0.35 eV off on average (16% of their size). That missed our marks, but beat predicting no change between like cases. The others' mean misses were: HISS 0.36 eV (17%), r²SCAN 0.39 eV (18%). At the Si and Ge of a channel, its barriers counted from H₂ in the gas were on average 0.33 eV too low (21%), and its energies to free an H atom 0.48 eV too high (18%). Some of the measured barriers count from H₂ dissolved in the oxide, which could move that first error by 0.1 eV (6%) either way. Those are all in Si, SiGe, SiC or SiO₂, and no other material's, passivant's or step's energy was checked. r²SCAN's anharmonic X–H stretches were on average 2.6% from 12 measured ones, some of them on free surfaces. That failed our check, as it did no better between like cases than predicting no change. Against 10 measured levels of dangling bonds at Si and SiC under SiO₂, HSE06 was 0.58 eV off on average (28% of the gap). That failed our check, as it did no better between like cases than predicting no change. On Si its +1/0 levels were on average 0.31 eV too low (28%), and its 0/−1 levels 0.13 eV too high (12%). On SiC those of a C adatom over a second-layer C, which may not be the measured centre, were 2.01 eV too high (62%). Against 46 measured levels of main-group defects in bulk crystals, placed in the middle of such stacks' channels, HSE06 gave a value for 43, and was 0.13 eV off on average (7% of the gap). That missed our marks, but beat predicting no change between like cases. Against 24 measured levels of transition metals placed likewise, HSE06 was 0.18 eV off on average (13% of the gap). That passed our check. Against 9 measured levels in insulators, which are less surely assigned, HSE06 gave a value for 7, and was 0.54 eV off on average (8% of the insulator's calculated gap), mostly too low. That missed our marks, but beat predicting no change between like cases. Against 36 measured valence offsets at insulators, HSE06 was 0.73 eV off on average (36% of their size), mostly too low. That missed our marks, but beat predicting no change between like cases. HSE06's isotropic hyperfine couplings were a median of 22% from 9 measured ones. That missed our marks, but beat predicting no change between like cases."}], "members": [{"member": "0%: a vacancy of O, with amorphous HfO₂", "note": "In HSE06's charge +4 the passivant has left the vacancy's neighbours, and bonds only to O50 and O72. That charge's energies and levels are those of the open vacancy with the passivant beside it. In HSE06's charge +3 the passivant has left the vacancy's neighbours, and bonds only to O215 and O50. That charge's energies and levels are those of the open vacancy with the passivant beside it. Bare: In r²SCAN charge +2 lies 0.79 eV lower, by its relaxation alone, once the defect has moved to a site nearby, which isn't counted here. With the passivant: In r²SCAN charge +1 lies 0.33 eV lower, by its relaxation alone, once the defect has moved to a site nearby, which isn't counted here.", "HSE06": 2.84, "HISS": 3.32, "TASK": 2.31, "r²SCAN": 2.01}, {"member": "50%: a vacancy of O, with amorphous Hf₀.₅Zr₀.₅O₂", "note": "In HSE06's charge +4 the passivant has left the vacancy's neighbours, and bonds only to O50 and O72. That charge's energies and levels are those of the open vacancy with the passivant beside it. In HSE06's charge +3 the passivant has left the vacancy's neighbours, and bonds only to O50 and O72. That charge's energies and levels are those of the open vacancy with the passivant beside it. Bare: In r²SCAN charge +2 lies 0.85 eV lower, by its relaxation alone, once the defect has moved to a site nearby, which isn't counted here. With the passivant: In r²SCAN charge +4 lies 0.89 eV lower, by its relaxation alone, once the defect has moved to a site nearby, which isn't counted here.", "HSE06": 2.59, "HISS": 3.08, "TASK": 2.06, "r²SCAN": 1.72}, {"member": "100%: a vacancy of O, with amorphous ZrO₂", "note": "In HSE06's charge +4 the passivant has left the vacancy's neighbours, and bonds only to O72 and O80. The vacancy has itself moved or spread, so that charge's energies and levels include a rearrangement, which the bare defect's may lack. In HSE06's charge +3 the passivant has left the vacancy's neighbours, and bonds only to O215 and O50. That charge's energies and levels are those of the open vacancy with the passivant beside it. Bare: In HSE06's charge +2 every held start rebonded, so that the defect left the site at which it was made, or spread into the glass. A level to a charge that stayed includes that rearrangement, which needn't be undone when the carrier returns. With the passivant: In HSE06's charge +4 every held start rebonded, so that the defect left the site at which it was made, or spread into the glass. A level to a charge that stayed includes that rearrangement, which needn't be undone when the carrier returns. With the passivant: In r²SCAN charge +4 lies 0.45 eV lower, by its relaxation alone, once the defect has moved to a site nearby, which isn't counted here. With the passivant: In charge +4 and +2 the atoms ended in different forms in HSE06 and r²SCAN, so part of their difference is one of structure.", "HSE06": 3.03, "HISS": 3.55, "TASK": 2.43, "r²SCAN": 2.07}], "agreement": {"margin": 0.05, "HISS against HSE06": {"on_each_member's_sign": {"agree": 3, "disagree": 0}, "on_each_pair's_order": {"agree": 3, "disagree": 0}, "mean_difference": 0.497, "mean_absolute_difference_as_percent_of_the_mean_size": 17.6, "mean_absolute_difference_in_changes_between_members_as_percent_of_their_mean_size": 9.1}, "TASK against HSE06": {"on_each_member's_sign": {"agree": 3, "disagree": 0}, "on_each_pair's_order": {"agree": 3, "disagree": 0}, "mean_difference": -0.553, "mean_absolute_difference_as_percent_of_the_mean_size": 19.6, "mean_absolute_difference_in_changes_between_members_as_percent_of_their_mean_size": 15.9}, "r²SCAN against HSE06": {"on_each_member's_sign": {"agree": 3, "disagree": 0}, "on_each_pair's_order": {"agree": 3, "disagree": 0}, "mean_difference": -0.887, "mean_absolute_difference_as_percent_of_the_mean_size": 31.4, "mean_absolute_difference_in_changes_between_members_as_percent_of_their_mean_size": 29.5}}}, {"quantity": "the level +3/+2 with the passivant, in eV over the valence edge of the material that each member names", "methods_and_checks": [{"for": ["0%: a vacancy of O, with amorphous HfO₂"], "about": "Plane-wave PAW DFT, with waves that fade out about a cutoff of 510 eV and end at 561, the one k-point (¼, ¼, ¼) and 0.01 eV of Gaussian smearing. The meta-GGA r²SCAN and the screened hybrid HSE06 each relaxed all the atoms, at a fixed lattice. The learned potential PET-MAD proposed the forms. Each defect is in its lowest held charge, and a group such as OH is whole unless a note says otherwise. A layer's band edges are calculated apart, in the same functional on a k-mesh, and lined up by the potential at its inner atoms. They are the bulk material's, and lack a thin layer's confinement, though a monolayer's are those of the lone sheet. A crystal's have r²SCAN's shift from spin–orbit coupling, which nothing else has, and a glass's lie in the tails of its bands. Against 10 measured activation energies of H₂'s reaction with dangling bonds and of the H's loss, with zero-point terms, HSE06 was 0.35 eV off on average (16% of their size). That missed our marks, but beat predicting no change between like cases. The others' mean misses were: HISS 0.36 eV (17%), r²SCAN 0.39 eV (18%). At the Si and Ge of a channel, its barriers counted from H₂ in the gas were on average 0.33 eV too low (21%), and its energies to free an H atom 0.48 eV too high (18%). Some of the measured barriers count from H₂ dissolved in the oxide, which could move that first error by 0.1 eV (6%) either way. Those are all in Si, SiGe, SiC or SiO₂, and no other material's, passivant's or step's energy was checked. r²SCAN's anharmonic X–H stretches were on average 2.6% from 12 measured ones, some of them on free surfaces. That failed our check, as it did no better between like cases than predicting no change. Against 10 measured levels of dangling bonds at Si and SiC under SiO₂, HSE06 was 0.58 eV off on average (28% of the gap). That failed our check, as it did no better between like cases than predicting no change. On Si its +1/0 levels were on average 0.31 eV too low (28%), and its 0/−1 levels 0.13 eV too high (12%). On SiC those of a C adatom over a second-layer C, which may not be the measured centre, were 2.01 eV too high (62%). Against 46 measured levels of main-group defects in bulk crystals, placed in the middle of such stacks' channels, HSE06 gave a value for 43, and was 0.13 eV off on average (7% of the gap). That missed our marks, but beat predicting no change between like cases. Against 24 measured levels of transition metals placed likewise, HSE06 was 0.18 eV off on average (13% of the gap). That passed our check. Against 9 measured levels in insulators, which are less surely assigned, HSE06 gave a value for 7, and was 0.54 eV off on average (8% of the insulator's calculated gap), mostly too low. That missed our marks, but beat predicting no change between like cases. Against 36 measured valence offsets at insulators, HSE06 was 0.73 eV off on average (36% of their size), mostly too low. That missed our marks, but beat predicting no change between like cases. HSE06's isotropic hyperfine couplings were a median of 22% from 9 measured ones. That missed our marks, but beat predicting no change between like cases. For amorphous HfO₂ on amorphous SiO₂, the HSE06 barrier for holes from amorphous HfO₂ into amorphous SiO₂, as a mean over its interfaces, is 0.37 eV (36%) under the median of 2 laboratories' measurements."}, {"for": ["50%: a vacancy of O, with amorphous Hf₀.₅Zr₀.₅O₂", "100%: a vacancy of O, with amorphous ZrO₂"], "about": "Plane-wave PAW DFT, with waves that fade out about a cutoff of 510 eV and end at 561, the one k-point (¼, ¼, ¼) and 0.01 eV of Gaussian smearing. The meta-GGA r²SCAN and the screened hybrid HSE06 each relaxed all the atoms, at a fixed lattice. The learned potential PET-MAD proposed the forms. Each defect is in its lowest held charge, and a group such as OH is whole unless a note says otherwise. A layer's band edges are calculated apart, in the same functional on a k-mesh, and lined up by the potential at its inner atoms. They are the bulk material's, and lack a thin layer's confinement, though a monolayer's are those of the lone sheet. A crystal's have r²SCAN's shift from spin–orbit coupling, which nothing else has, and a glass's lie in the tails of its bands. Against 10 measured activation energies of H₂'s reaction with dangling bonds and of the H's loss, with zero-point terms, HSE06 was 0.35 eV off on average (16% of their size). That missed our marks, but beat predicting no change between like cases. The others' mean misses were: HISS 0.36 eV (17%), r²SCAN 0.39 eV (18%). At the Si and Ge of a channel, its barriers counted from H₂ in the gas were on average 0.33 eV too low (21%), and its energies to free an H atom 0.48 eV too high (18%). Some of the measured barriers count from H₂ dissolved in the oxide, which could move that first error by 0.1 eV (6%) either way. Those are all in Si, SiGe, SiC or SiO₂, and no other material's, passivant's or step's energy was checked. r²SCAN's anharmonic X–H stretches were on average 2.6% from 12 measured ones, some of them on free surfaces. That failed our check, as it did no better between like cases than predicting no change. Against 10 measured levels of dangling bonds at Si and SiC under SiO₂, HSE06 was 0.58 eV off on average (28% of the gap). That failed our check, as it did no better between like cases than predicting no change. On Si its +1/0 levels were on average 0.31 eV too low (28%), and its 0/−1 levels 0.13 eV too high (12%). On SiC those of a C adatom over a second-layer C, which may not be the measured centre, were 2.01 eV too high (62%). Against 46 measured levels of main-group defects in bulk crystals, placed in the middle of such stacks' channels, HSE06 gave a value for 43, and was 0.13 eV off on average (7% of the gap). That missed our marks, but beat predicting no change between like cases. Against 24 measured levels of transition metals placed likewise, HSE06 was 0.18 eV off on average (13% of the gap). That passed our check. Against 9 measured levels in insulators, which are less surely assigned, HSE06 gave a value for 7, and was 0.54 eV off on average (8% of the insulator's calculated gap), mostly too low. That missed our marks, but beat predicting no change between like cases. Against 36 measured valence offsets at insulators, HSE06 was 0.73 eV off on average (36% of their size), mostly too low. That missed our marks, but beat predicting no change between like cases. HSE06's isotropic hyperfine couplings were a median of 22% from 9 measured ones. That missed our marks, but beat predicting no change between like cases."}], "members": [{"member": "0%: a vacancy of O, with amorphous HfO₂", "note": "In HSE06 these two charges are never the lowest together. In HSE06's charge +4 the passivant has left the vacancy's neighbours, and bonds only to O50 and O72. That charge's energies and levels are those of the open vacancy with the passivant beside it. In HSE06's charge +3 the passivant has left the vacancy's neighbours, and bonds only to O215 and O50. That charge's energies and levels are those of the open vacancy with the passivant beside it. Bare: In r²SCAN charge +2 lies 0.79 eV lower, by its relaxation alone, once the defect has moved to a site nearby, which isn't counted here. With the passivant: In r²SCAN charge +1 lies 0.33 eV lower, by its relaxation alone, once the defect has moved to a site nearby, which isn't counted here.", "HSE06": 1.55, "HISS": 2.01, "TASK": 0.79, "r²SCAN": 0.69}, {"member": "50%: a vacancy of O, with amorphous Hf₀.₅Zr₀.₅O₂", "note": "In HSE06 these two charges are never the lowest together. In HSE06's charge +4 the passivant has left the vacancy's neighbours, and bonds only to O50 and O72. That charge's energies and levels are those of the open vacancy with the passivant beside it. In HSE06's charge +3 the passivant has left the vacancy's neighbours, and bonds only to O50 and O72. That charge's energies and levels are those of the open vacancy with the passivant beside it. Bare: In r²SCAN charge +2 lies 0.85 eV lower, by its relaxation alone, once the defect has moved to a site nearby, which isn't counted here. With the passivant: In r²SCAN charge +4 lies 0.89 eV lower, by its relaxation alone, once the defect has moved to a site nearby, which isn't counted here.", "HSE06": 0.95, "HISS": 1.25, "TASK": 0.24, "r²SCAN": -0.02}, {"member": "100%: a vacancy of O, with amorphous ZrO₂", "note": "In HSE06 these two charges are never the lowest together. In HSE06's charge +4 the passivant has left the vacancy's neighbours, and bonds only to O72 and O80. The vacancy has itself moved or spread, so that charge's energies and levels include a rearrangement, which the bare defect's may lack. In HSE06's charge +3 the passivant has left the vacancy's neighbours, and bonds only to O215 and O50. That charge's energies and levels are those of the open vacancy with the passivant beside it. Bare: In HSE06's charge +2 every held start rebonded, so that the defect left the site at which it was made, or spread into the glass. A level to a charge that stayed includes that rearrangement, which needn't be undone when the carrier returns. With the passivant: In HSE06's charge +4 every held start rebonded, so that the defect left the site at which it was made, or spread into the glass. A level to a charge that stayed includes that rearrangement, which needn't be undone when the carrier returns. With the passivant: In r²SCAN charge +4 lies 0.45 eV lower, by its relaxation alone, once the defect has moved to a site nearby, which isn't counted here. With the passivant: In charge +4 and +2 the atoms ended in different forms in HSE06 and r²SCAN, so part of their difference is one of structure.", "HSE06": 1.98, "HISS": 2.43, "TASK": 1.41, "r²SCAN": 1.17}], "agreement": {"margin": 0.05, "HISS against HSE06": {"on_each_member's_sign": {"agree": 3, "disagree": 0}, "on_each_pair's_order": {"agree": 3, "disagree": 0}, "mean_difference": 0.403, "mean_absolute_difference_as_percent_of_the_mean_size": 27.0, "mean_absolute_difference_in_changes_between_members_as_percent_of_their_mean_size": 15.5}, "TASK against HSE06": {"on_each_member's_sign": {"agree": 3, "disagree": 0}, "on_each_pair's_order": {"agree": 3, "disagree": 0}, "mean_difference": -0.68, "mean_absolute_difference_as_percent_of_the_mean_size": 45.5, "mean_absolute_difference_in_changes_between_members_as_percent_of_their_mean_size": 18.4}, "r²SCAN against HSE06": {"on_each_member's_sign": {"agree": 2, "disagree": 0, "too_close_to_tell": 1}, "on_each_pair's_order": {"agree": 3, "disagree": 0}, "mean_difference": -0.88, "mean_absolute_difference_as_percent_of_the_mean_size": 58.9, "mean_absolute_difference_in_changes_between_members_as_percent_of_their_mean_size": 15.5}}}, {"quantity": "the level +2/+1 with the passivant, in eV over the valence edge of the material that each member names", "methods_and_checks": [{"for": ["0%: a vacancy of O, with amorphous HfO₂"], "about": "Plane-wave PAW DFT, with waves that fade out about a cutoff of 510 eV and end at 561, the one k-point (¼, ¼, ¼) and 0.01 eV of Gaussian smearing. The meta-GGA r²SCAN and the screened hybrid HSE06 each relaxed all the atoms, at a fixed lattice. The learned potential PET-MAD proposed the forms. Each defect is in its lowest held charge, and a group such as OH is whole unless a note says otherwise. A layer's band edges are calculated apart, in the same functional on a k-mesh, and lined up by the potential at its inner atoms. They are the bulk material's, and lack a thin layer's confinement, though a monolayer's are those of the lone sheet. A crystal's have r²SCAN's shift from spin–orbit coupling, which nothing else has, and a glass's lie in the tails of its bands. Against 10 measured activation energies of H₂'s reaction with dangling bonds and of the H's loss, with zero-point terms, HSE06 was 0.35 eV off on average (16% of their size). That missed our marks, but beat predicting no change between like cases. The others' mean misses were: HISS 0.36 eV (17%), r²SCAN 0.39 eV (18%). At the Si and Ge of a channel, its barriers counted from H₂ in the gas were on average 0.33 eV too low (21%), and its energies to free an H atom 0.48 eV too high (18%). Some of the measured barriers count from H₂ dissolved in the oxide, which could move that first error by 0.1 eV (6%) either way. Those are all in Si, SiGe, SiC or SiO₂, and no other material's, passivant's or step's energy was checked. r²SCAN's anharmonic X–H stretches were on average 2.6% from 12 measured ones, some of them on free surfaces. That failed our check, as it did no better between like cases than predicting no change. Against 10 measured levels of dangling bonds at Si and SiC under SiO₂, HSE06 was 0.58 eV off on average (28% of the gap). That failed our check, as it did no better between like cases than predicting no change. On Si its +1/0 levels were on average 0.31 eV too low (28%), and its 0/−1 levels 0.13 eV too high (12%). On SiC those of a C adatom over a second-layer C, which may not be the measured centre, were 2.01 eV too high (62%). Against 46 measured levels of main-group defects in bulk crystals, placed in the middle of such stacks' channels, HSE06 gave a value for 43, and was 0.13 eV off on average (7% of the gap). That missed our marks, but beat predicting no change between like cases. Against 24 measured levels of transition metals placed likewise, HSE06 was 0.18 eV off on average (13% of the gap). That passed our check. Against 9 measured levels in insulators, which are less surely assigned, HSE06 gave a value for 7, and was 0.54 eV off on average (8% of the insulator's calculated gap), mostly too low. That missed our marks, but beat predicting no change between like cases. Against 36 measured valence offsets at insulators, HSE06 was 0.73 eV off on average (36% of their size), mostly too low. That missed our marks, but beat predicting no change between like cases. HSE06's isotropic hyperfine couplings were a median of 22% from 9 measured ones. That missed our marks, but beat predicting no change between like cases. For amorphous HfO₂ on amorphous SiO₂, the HSE06 barrier for holes from amorphous HfO₂ into amorphous SiO₂, as a mean over its interfaces, is 0.37 eV (36%) under the median of 2 laboratories' measurements."}, {"for": ["100%: a vacancy of O, with amorphous ZrO₂"], "about": "Plane-wave PAW DFT, with waves that fade out about a cutoff of 510 eV and end at 561, the one k-point (¼, ¼, ¼) and 0.01 eV of Gaussian smearing. The meta-GGA r²SCAN and the screened hybrid HSE06 each relaxed all the atoms, at a fixed lattice. The learned potential PET-MAD proposed the forms. Each defect is in its lowest held charge, and a group such as OH is whole unless a note says otherwise. A layer's band edges are calculated apart, in the same functional on a k-mesh, and lined up by the potential at its inner atoms. They are the bulk material's, and lack a thin layer's confinement, though a monolayer's are those of the lone sheet. A crystal's have r²SCAN's shift from spin–orbit coupling, which nothing else has, and a glass's lie in the tails of its bands. Against 10 measured activation energies of H₂'s reaction with dangling bonds and of the H's loss, with zero-point terms, HSE06 was 0.35 eV off on average (16% of their size). That missed our marks, but beat predicting no change between like cases. The others' mean misses were: HISS 0.36 eV (17%), r²SCAN 0.39 eV (18%). At the Si and Ge of a channel, its barriers counted from H₂ in the gas were on average 0.33 eV too low (21%), and its energies to free an H atom 0.48 eV too high (18%). Some of the measured barriers count from H₂ dissolved in the oxide, which could move that first error by 0.1 eV (6%) either way. Those are all in Si, SiGe, SiC or SiO₂, and no other material's, passivant's or step's energy was checked. r²SCAN's anharmonic X–H stretches were on average 2.6% from 12 measured ones, some of them on free surfaces. That failed our check, as it did no better between like cases than predicting no change. Against 10 measured levels of dangling bonds at Si and SiC under SiO₂, HSE06 was 0.58 eV off on average (28% of the gap). That failed our check, as it did no better between like cases than predicting no change. On Si its +1/0 levels were on average 0.31 eV too low (28%), and its 0/−1 levels 0.13 eV too high (12%). On SiC those of a C adatom over a second-layer C, which may not be the measured centre, were 2.01 eV too high (62%). Against 46 measured levels of main-group defects in bulk crystals, placed in the middle of such stacks' channels, HSE06 gave a value for 43, and was 0.13 eV off on average (7% of the gap). That missed our marks, but beat predicting no change between like cases. Against 24 measured levels of transition metals placed likewise, HSE06 was 0.18 eV off on average (13% of the gap). That passed our check. Against 9 measured levels in insulators, which are less surely assigned, HSE06 gave a value for 7, and was 0.54 eV off on average (8% of the insulator's calculated gap), mostly too low. That missed our marks, but beat predicting no change between like cases. Against 36 measured valence offsets at insulators, HSE06 was 0.73 eV off on average (36% of their size), mostly too low. That missed our marks, but beat predicting no change between like cases. HSE06's isotropic hyperfine couplings were a median of 22% from 9 measured ones. That missed our marks, but beat predicting no change between like cases."}], "members": [{"member": "0%: a vacancy of O, with amorphous HfO₂", "note": "In HSE06 these two charges are never the lowest together. In HSE06's charge +4 the passivant has left the vacancy's neighbours, and bonds only to O50 and O72. That charge's energies and levels are those of the open vacancy with the passivant beside it. In HSE06's charge +3 the passivant has left the vacancy's neighbours, and bonds only to O215 and O50. That charge's energies and levels are those of the open vacancy with the passivant beside it. Bare: In r²SCAN charge +2 lies 0.79 eV lower, by its relaxation alone, once the defect has moved to a site nearby, which isn't counted here. With the passivant: In r²SCAN charge +1 lies 0.33 eV lower, by its relaxation alone, once the defect has moved to a site nearby, which isn't counted here.", "HSE06": 4.6, "HISS": 5.23, "TASK": 3.81, "r²SCAN": 3.7}, {"member": "100%: a vacancy of O, with amorphous ZrO₂", "note": "In HSE06 these two charges are never the lowest together. In HSE06's charge +4 the passivant has left the vacancy's neighbours, and bonds only to O72 and O80. The vacancy has itself moved or spread, so that charge's energies and levels include a rearrangement, which the bare defect's may lack. In HSE06's charge +3 the passivant has left the vacancy's neighbours, and bonds only to O215 and O50. That charge's energies and levels are those of the open vacancy with the passivant beside it. Bare: In HSE06's charge +2 every held start rebonded, so that the defect left the site at which it was made, or spread into the glass. A level to a charge that stayed includes that rearrangement, which needn't be undone when the carrier returns. With the passivant: In HSE06's charge +4 every held start rebonded, so that the defect left the site at which it was made, or spread into the glass. A level to a charge that stayed includes that rearrangement, which needn't be undone when the carrier returns. With the passivant: In r²SCAN charge +4 lies 0.45 eV lower, by its relaxation alone, once the defect has moved to a site nearby, which isn't counted here. With the passivant: In charge +4 and +2 the atoms ended in different forms in HSE06 and r²SCAN, so part of their difference is one of structure.", "HSE06": 4.23, "HISS": 4.81, "TASK": 3.85, "r²SCAN": 3.57}], "agreement": {"margin": 0.05, "HISS against HSE06": {"on_each_member's_sign": {"agree": 2, "disagree": 0}, "on_each_pair's_order": {"agree": 1, "disagree": 0}, "mean_difference": 0.605, "mean_absolute_difference_as_percent_of_the_mean_size": 13.7, "mean_absolute_difference_in_changes_between_members_as_percent_of_their_mean_size": 13.5}, "TASK against HSE06": {"on_each_member's_sign": {"agree": 2, "disagree": 0}, "on_each_pair's_order": {"agree": 0, "disagree": 0, "too_close_to_tell": 1}, "mean_difference": -0.585, "mean_absolute_difference_as_percent_of_the_mean_size": 13.3, "mean_absolute_difference_in_changes_between_members_as_percent_of_their_mean_size": 110.8}, "r²SCAN against HSE06": {"on_each_member's_sign": {"agree": 2, "disagree": 0}, "on_each_pair's_order": {"agree": 1, "disagree": 0}, "mean_difference": -0.78, "mean_absolute_difference_as_percent_of_the_mean_size": 17.7, "mean_absolute_difference_in_changes_between_members_as_percent_of_their_mean_size": 64.9}}}, {"quantity": "the level +2/0 with the passivant, in eV over the valence edge of the material that each member names", "methods_and_checks": [{"for": ["0%: a vacancy of O, with amorphous HfO₂"], "about": "Plane-wave PAW DFT, with waves that fade out about a cutoff of 510 eV and end at 561, the one k-point (¼, ¼, ¼) and 0.01 eV of Gaussian smearing. The meta-GGA r²SCAN and the screened hybrid HSE06 each relaxed all the atoms, at a fixed lattice. The learned potential PET-MAD proposed the forms. Each defect is in its lowest held charge, and a group such as OH is whole unless a note says otherwise. A layer's band edges are calculated apart, in the same functional on a k-mesh, and lined up by the potential at its inner atoms. They are the bulk material's, and lack a thin layer's confinement, though a monolayer's are those of the lone sheet. A crystal's have r²SCAN's shift from spin–orbit coupling, which nothing else has, and a glass's lie in the tails of its bands. Against 10 measured activation energies of H₂'s reaction with dangling bonds and of the H's loss, with zero-point terms, HSE06 was 0.35 eV off on average (16% of their size). That missed our marks, but beat predicting no change between like cases. The others' mean misses were: HISS 0.36 eV (17%), r²SCAN 0.39 eV (18%). At the Si and Ge of a channel, its barriers counted from H₂ in the gas were on average 0.33 eV too low (21%), and its energies to free an H atom 0.48 eV too high (18%). Some of the measured barriers count from H₂ dissolved in the oxide, which could move that first error by 0.1 eV (6%) either way. Those are all in Si, SiGe, SiC or SiO₂, and no other material's, passivant's or step's energy was checked. r²SCAN's anharmonic X–H stretches were on average 2.6% from 12 measured ones, some of them on free surfaces. That failed our check, as it did no better between like cases than predicting no change. Against 10 measured levels of dangling bonds at Si and SiC under SiO₂, HSE06 was 0.58 eV off on average (28% of the gap). That failed our check, as it did no better between like cases than predicting no change. On Si its +1/0 levels were on average 0.31 eV too low (28%), and its 0/−1 levels 0.13 eV too high (12%). On SiC those of a C adatom over a second-layer C, which may not be the measured centre, were 2.01 eV too high (62%). Against 46 measured levels of main-group defects in bulk crystals, placed in the middle of such stacks' channels, HSE06 gave a value for 43, and was 0.13 eV off on average (7% of the gap). That missed our marks, but beat predicting no change between like cases. Against 24 measured levels of transition metals placed likewise, HSE06 was 0.18 eV off on average (13% of the gap). That passed our check. Against 9 measured levels in insulators, which are less surely assigned, HSE06 gave a value for 7, and was 0.54 eV off on average (8% of the insulator's calculated gap), mostly too low. That missed our marks, but beat predicting no change between like cases. Against 36 measured valence offsets at insulators, HSE06 was 0.73 eV off on average (36% of their size), mostly too low. That missed our marks, but beat predicting no change between like cases. HSE06's isotropic hyperfine couplings were a median of 22% from 9 measured ones. That missed our marks, but beat predicting no change between like cases. For amorphous HfO₂ on amorphous SiO₂, the HSE06 barrier for holes from amorphous HfO₂ into amorphous SiO₂, as a mean over its interfaces, is 0.37 eV (36%) under the median of 2 laboratories' measurements."}, {"for": ["100%: a vacancy of O, with amorphous ZrO₂"], "about": "Plane-wave PAW DFT, with waves that fade out about a cutoff of 510 eV and end at 561, the one k-point (¼, ¼, ¼) and 0.01 eV of Gaussian smearing. The meta-GGA r²SCAN and the screened hybrid HSE06 each relaxed all the atoms, at a fixed lattice. The learned potential PET-MAD proposed the forms. Each defect is in its lowest held charge, and a group such as OH is whole unless a note says otherwise. A layer's band edges are calculated apart, in the same functional on a k-mesh, and lined up by the potential at its inner atoms. They are the bulk material's, and lack a thin layer's confinement, though a monolayer's are those of the lone sheet. A crystal's have r²SCAN's shift from spin–orbit coupling, which nothing else has, and a glass's lie in the tails of its bands. Against 10 measured activation energies of H₂'s reaction with dangling bonds and of the H's loss, with zero-point terms, HSE06 was 0.35 eV off on average (16% of their size). That missed our marks, but beat predicting no change between like cases. The others' mean misses were: HISS 0.36 eV (17%), r²SCAN 0.39 eV (18%). At the Si and Ge of a channel, its barriers counted from H₂ in the gas were on average 0.33 eV too low (21%), and its energies to free an H atom 0.48 eV too high (18%). Some of the measured barriers count from H₂ dissolved in the oxide, which could move that first error by 0.1 eV (6%) either way. Those are all in Si, SiGe, SiC or SiO₂, and no other material's, passivant's or step's energy was checked. r²SCAN's anharmonic X–H stretches were on average 2.6% from 12 measured ones, some of them on free surfaces. That failed our check, as it did no better between like cases than predicting no change. Against 10 measured levels of dangling bonds at Si and SiC under SiO₂, HSE06 was 0.58 eV off on average (28% of the gap). That failed our check, as it did no better between like cases than predicting no change. On Si its +1/0 levels were on average 0.31 eV too low (28%), and its 0/−1 levels 0.13 eV too high (12%). On SiC those of a C adatom over a second-layer C, which may not be the measured centre, were 2.01 eV too high (62%). Against 46 measured levels of main-group defects in bulk crystals, placed in the middle of such stacks' channels, HSE06 gave a value for 43, and was 0.13 eV off on average (7% of the gap). That missed our marks, but beat predicting no change between like cases. Against 24 measured levels of transition metals placed likewise, HSE06 was 0.18 eV off on average (13% of the gap). That passed our check. Against 9 measured levels in insulators, which are less surely assigned, HSE06 gave a value for 7, and was 0.54 eV off on average (8% of the insulator's calculated gap), mostly too low. That missed our marks, but beat predicting no change between like cases. Against 36 measured valence offsets at insulators, HSE06 was 0.73 eV off on average (36% of their size), mostly too low. That missed our marks, but beat predicting no change between like cases. HSE06's isotropic hyperfine couplings were a median of 22% from 9 measured ones. That missed our marks, but beat predicting no change between like cases."}], "members": [{"member": "0%: a vacancy of O, with amorphous HfO₂", "note": "In HSE06's charge +4 the passivant has left the vacancy's neighbours, and bonds only to O50 and O72. That charge's energies and levels are those of the open vacancy with the passivant beside it. In HSE06's charge +3 the passivant has left the vacancy's neighbours, and bonds only to O215 and O50. That charge's energies and levels are those of the open vacancy with the passivant beside it. Bare: In r²SCAN charge +2 lies 0.79 eV lower, by its relaxation alone, once the defect has moved to a site nearby, which isn't counted here. With the passivant: In r²SCAN charge +1 lies 0.33 eV lower, by its relaxation alone, once the defect has moved to a site nearby, which isn't counted here.", "HSE06": 3.3, "HISS": 3.9, "TASK": 2.67, "r²SCAN": 2.48}, {"member": "100%: a vacancy of O, with amorphous ZrO₂", "note": "In HSE06's charge +4 the passivant has left the vacancy's neighbours, and bonds only to O72 and O80. The vacancy has itself moved or spread, so that charge's energies and levels include a rearrangement, which the bare defect's may lack. In HSE06's charge +3 the passivant has left the vacancy's neighbours, and bonds only to O215 and O50. That charge's energies and levels are those of the open vacancy with the passivant beside it. Bare: In HSE06's charge +2 every held start rebonded, so that the defect left the site at which it was made, or spread into the glass. A level to a charge that stayed includes that rearrangement, which needn't be undone when the carrier returns. With the passivant: In HSE06's charge +4 every held start rebonded, so that the defect left the site at which it was made, or spread into the glass. A level to a charge that stayed includes that rearrangement, which needn't be undone when the carrier returns. With the passivant: In r²SCAN charge +4 lies 0.45 eV lower, by its relaxation alone, once the defect has moved to a site nearby, which isn't counted here. With the passivant: In charge +4 and +2 the atoms ended in different forms in HSE06 and r²SCAN, so part of their difference is one of structure.", "HSE06": 3.45, "HISS": 4.02, "TASK": 2.89, "r²SCAN": 2.73}], "agreement": {"margin": 0.05, "HISS against HSE06": {"on_each_member's_sign": {"agree": 2, "disagree": 0}, "on_each_pair's_order": {"agree": 1, "disagree": 0}, "mean_difference": 0.585, "mean_absolute_difference_as_percent_of_the_mean_size": 17.3, "mean_absolute_difference_in_changes_between_members_as_percent_of_their_mean_size": 20.0}, "TASK against HSE06": {"on_each_member's_sign": {"agree": 2, "disagree": 0}, "on_each_pair's_order": {"agree": 1, "disagree": 0}, "mean_difference": -0.595, "mean_absolute_difference_as_percent_of_the_mean_size": 17.6, "mean_absolute_difference_in_changes_between_members_as_percent_of_their_mean_size": 46.7}, "r²SCAN against HSE06": {"on_each_member's_sign": {"agree": 2, "disagree": 0}, "on_each_pair's_order": {"agree": 1, "disagree": 0}, "mean_difference": -0.77, "mean_absolute_difference_as_percent_of_the_mean_size": 22.8, "mean_absolute_difference_in_changes_between_members_as_percent_of_their_mean_size": 66.7}}}, {"quantity": "the level +1/0 with the passivant, in eV over the valence edge of the material that each member names", "methods_and_checks": [{"for": ["0%: a vacancy of O, with amorphous HfO₂"], "about": "Plane-wave PAW DFT, with waves that fade out about a cutoff of 510 eV and end at 561, the one k-point (¼, ¼, ¼) and 0.01 eV of Gaussian smearing. The meta-GGA r²SCAN and the screened hybrid HSE06 each relaxed all the atoms, at a fixed lattice. The learned potential PET-MAD proposed the forms. Each defect is in its lowest held charge, and a group such as OH is whole unless a note says otherwise. A layer's band edges are calculated apart, in the same functional on a k-mesh, and lined up by the potential at its inner atoms. They are the bulk material's, and lack a thin layer's confinement, though a monolayer's are those of the lone sheet. A crystal's have r²SCAN's shift from spin–orbit coupling, which nothing else has, and a glass's lie in the tails of its bands. Against 10 measured activation energies of H₂'s reaction with dangling bonds and of the H's loss, with zero-point terms, HSE06 was 0.35 eV off on average (16% of their size). That missed our marks, but beat predicting no change between like cases. The others' mean misses were: HISS 0.36 eV (17%), r²SCAN 0.39 eV (18%). At the Si and Ge of a channel, its barriers counted from H₂ in the gas were on average 0.33 eV too low (21%), and its energies to free an H atom 0.48 eV too high (18%). Some of the measured barriers count from H₂ dissolved in the oxide, which could move that first error by 0.1 eV (6%) either way. Those are all in Si, SiGe, SiC or SiO₂, and no other material's, passivant's or step's energy was checked. r²SCAN's anharmonic X–H stretches were on average 2.6% from 12 measured ones, some of them on free surfaces. That failed our check, as it did no better between like cases than predicting no change. Against 10 measured levels of dangling bonds at Si and SiC under SiO₂, HSE06 was 0.58 eV off on average (28% of the gap). That failed our check, as it did no better between like cases than predicting no change. On Si its +1/0 levels were on average 0.31 eV too low (28%), and its 0/−1 levels 0.13 eV too high (12%). On SiC those of a C adatom over a second-layer C, which may not be the measured centre, were 2.01 eV too high (62%). Against 46 measured levels of main-group defects in bulk crystals, placed in the middle of such stacks' channels, HSE06 gave a value for 43, and was 0.13 eV off on average (7% of the gap). That missed our marks, but beat predicting no change between like cases. Against 24 measured levels of transition metals placed likewise, HSE06 was 0.18 eV off on average (13% of the gap). That passed our check. Against 9 measured levels in insulators, which are less surely assigned, HSE06 gave a value for 7, and was 0.54 eV off on average (8% of the insulator's calculated gap), mostly too low. That missed our marks, but beat predicting no change between like cases. Against 36 measured valence offsets at insulators, HSE06 was 0.73 eV off on average (36% of their size), mostly too low. That missed our marks, but beat predicting no change between like cases. HSE06's isotropic hyperfine couplings were a median of 22% from 9 measured ones. That missed our marks, but beat predicting no change between like cases. For amorphous HfO₂ on amorphous SiO₂, the HSE06 barrier for holes from amorphous HfO₂ into amorphous SiO₂, as a mean over its interfaces, is 0.37 eV (36%) under the median of 2 laboratories' measurements."}, {"for": ["100%: a vacancy of O, with amorphous ZrO₂"], "about": "Plane-wave PAW DFT, with waves that fade out about a cutoff of 510 eV and end at 561, the one k-point (¼, ¼, ¼) and 0.01 eV of Gaussian smearing. The meta-GGA r²SCAN and the screened hybrid HSE06 each relaxed all the atoms, at a fixed lattice. The learned potential PET-MAD proposed the forms. Each defect is in its lowest held charge, and a group such as OH is whole unless a note says otherwise. A layer's band edges are calculated apart, in the same functional on a k-mesh, and lined up by the potential at its inner atoms. They are the bulk material's, and lack a thin layer's confinement, though a monolayer's are those of the lone sheet. A crystal's have r²SCAN's shift from spin–orbit coupling, which nothing else has, and a glass's lie in the tails of its bands. Against 10 measured activation energies of H₂'s reaction with dangling bonds and of the H's loss, with zero-point terms, HSE06 was 0.35 eV off on average (16% of their size). That missed our marks, but beat predicting no change between like cases. The others' mean misses were: HISS 0.36 eV (17%), r²SCAN 0.39 eV (18%). At the Si and Ge of a channel, its barriers counted from H₂ in the gas were on average 0.33 eV too low (21%), and its energies to free an H atom 0.48 eV too high (18%). Some of the measured barriers count from H₂ dissolved in the oxide, which could move that first error by 0.1 eV (6%) either way. Those are all in Si, SiGe, SiC or SiO₂, and no other material's, passivant's or step's energy was checked. r²SCAN's anharmonic X–H stretches were on average 2.6% from 12 measured ones, some of them on free surfaces. That failed our check, as it did no better between like cases than predicting no change. Against 10 measured levels of dangling bonds at Si and SiC under SiO₂, HSE06 was 0.58 eV off on average (28% of the gap). That failed our check, as it did no better between like cases than predicting no change. On Si its +1/0 levels were on average 0.31 eV too low (28%), and its 0/−1 levels 0.13 eV too high (12%). On SiC those of a C adatom over a second-layer C, which may not be the measured centre, were 2.01 eV too high (62%). Against 46 measured levels of main-group defects in bulk crystals, placed in the middle of such stacks' channels, HSE06 gave a value for 43, and was 0.13 eV off on average (7% of the gap). That missed our marks, but beat predicting no change between like cases. Against 24 measured levels of transition metals placed likewise, HSE06 was 0.18 eV off on average (13% of the gap). That passed our check. Against 9 measured levels in insulators, which are less surely assigned, HSE06 gave a value for 7, and was 0.54 eV off on average (8% of the insulator's calculated gap), mostly too low. That missed our marks, but beat predicting no change between like cases. Against 36 measured valence offsets at insulators, HSE06 was 0.73 eV off on average (36% of their size), mostly too low. That missed our marks, but beat predicting no change between like cases. HSE06's isotropic hyperfine couplings were a median of 22% from 9 measured ones. That missed our marks, but beat predicting no change between like cases."}], "members": [{"member": "0%: a vacancy of O, with amorphous HfO₂", "note": "In HSE06 these two charges are never the lowest together. In HSE06's charge +4 the passivant has left the vacancy's neighbours, and bonds only to O50 and O72. That charge's energies and levels are those of the open vacancy with the passivant beside it. In HSE06's charge +3 the passivant has left the vacancy's neighbours, and bonds only to O215 and O50. That charge's energies and levels are those of the open vacancy with the passivant beside it. Bare: In r²SCAN charge +2 lies 0.79 eV lower, by its relaxation alone, once the defect has moved to a site nearby, which isn't counted here. With the passivant: In r²SCAN charge +1 lies 0.33 eV lower, by its relaxation alone, once the defect has moved to a site nearby, which isn't counted here.", "HSE06": 2.0, "HISS": 2.56, "TASK": 1.53, "r²SCAN": 1.27}, {"member": "100%: a vacancy of O, with amorphous ZrO₂", "note": "In HSE06 these two charges are never the lowest together. In HSE06's charge +4 the passivant has left the vacancy's neighbours, and bonds only to O72 and O80. The vacancy has itself moved or spread, so that charge's energies and levels include a rearrangement, which the bare defect's may lack. In HSE06's charge +3 the passivant has left the vacancy's neighbours, and bonds only to O215 and O50. That charge's energies and levels are those of the open vacancy with the passivant beside it. Bare: In HSE06's charge +2 every held start rebonded, so that the defect left the site at which it was made, or spread into the glass. A level to a charge that stayed includes that rearrangement, which needn't be undone when the carrier returns. With the passivant: In HSE06's charge +4 every held start rebonded, so that the defect left the site at which it was made, or spread into the glass. A level to a charge that stayed includes that rearrangement, which needn't be undone when the carrier returns. With the passivant: In r²SCAN charge +4 lies 0.45 eV lower, by its relaxation alone, once the defect has moved to a site nearby, which isn't counted here. With the passivant: In charge +4 and +2 the atoms ended in different forms in HSE06 and r²SCAN, so part of their difference is one of structure.", "HSE06": 2.68, "HISS": 3.23, "TASK": 1.93, "r²SCAN": 1.88}], "agreement": {"margin": 0.05, "HISS against HSE06": {"on_each_member's_sign": {"agree": 2, "disagree": 0}, "on_each_pair's_order": {"agree": 1, "disagree": 0}, "mean_difference": 0.555, "mean_absolute_difference_as_percent_of_the_mean_size": 23.7, "mean_absolute_difference_in_changes_between_members_as_percent_of_their_mean_size": 1.5}, "TASK against HSE06": {"on_each_member's_sign": {"agree": 2, "disagree": 0}, "on_each_pair's_order": {"agree": 1, "disagree": 0}, "mean_difference": -0.61, "mean_absolute_difference_as_percent_of_the_mean_size": 26.1, "mean_absolute_difference_in_changes_between_members_as_percent_of_their_mean_size": 41.2}, "r²SCAN against HSE06": {"on_each_member's_sign": {"agree": 2, "disagree": 0}, "on_each_pair's_order": {"agree": 1, "disagree": 0}, "mean_difference": -0.765, "mean_absolute_difference_as_percent_of_the_mean_size": 32.7, "mean_absolute_difference_in_changes_between_members_as_percent_of_their_mean_size": 10.3}}}]}